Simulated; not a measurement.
{"material": "amorphous Si₃₅Ge₂₉Se₃₆", "family": "infrared chalcogenide glasses", "design": {"base": "Ge", "second": "Se", "second_percent": 36, "third": "Si", "third_percent": 35, "fourth": null, "fourth_percent": 0}, "nominal_atomic_percent": {"Ge": 29.0, "Se": 36.0, "Si": 35.0}, "method": "One cell of this glass, which learned potentials quenched from the melt and DFT then relaxed. One cell's values scatter about the glass's. The melts were cooled under a load, which was chosen to bring six trial glasses near their measured densities. So fast a quench leaves more disorder than a real glass has, and the composition may really crystallise or unmix. VASP then calculated the cells in r²SCAN+rVV10 at one k-point, without spin. A cell counts as relaxed if no force is over 0.15 eV/Å. A learned potential proposes how the ions follow a strain or a field, and directions in which it slides are pinned. That can leave one cell's modulus a fifth too high. The moduli are Voigt's averages, an upper bound. Neighbours are counted within 0.4 Å of the sum of their covalent radii but not across four-membered rings, and their means are over the atoms. The mean bond length averages each kind of bond's median. The formation energy is from the elements' crystals and molecules, whose runs had their own cutoff and k-meshes, with no correction. The electrons' responses are plain r²SCAN's. The spectrum is of independent electrons on a finer mesh, with the empty bands raised by HSE06's shift. Tauc's line is fitted where α is 100,000 to 400,000 per cm. The index is at 1550 nm, from that spectrum alone. The index leaves out the defects' absorption, below the Tauc gap or under 0.25 eV in r²SCAN. A nearly gapless cell's index can be a fifth from the others'.", "check_against_measurements": {"summary": "Against measurements on chalcogenide films and glasses, this method's mean error, and its root-mean-square error in a change, were: density 3% low and 4% (32 cases, and 1 with no value); Young's modulus 14% low and 20% (32 cases); index 7% high and 11% (18 cases); dielectric constant κ 4% high and 24% (8 cases, and 2 with no value); Tauc gap 22% low and 29% (27 cases). Over amorphous materials of all sorts, they were 1% high and 2% for 50 bond lengths, and 1% high and 13% for 53 coordination numbers. Between like materials the Tauc gap did no better than predicting no change. There were too few cases to judge dielectric constant κ. No formation energy or thermal conductivity was compared.", "properties": {"density": {"bar": "met", "least_change_taken_as_resolved": "10%"}, "Young's modulus": {"bar": "missed, with an error in a change of 20%, against a bar of 13% and 44% for predicting no change", "least_change_taken_as_resolved": "22%"}, "refractive index": {"bar": "missed, with an error in a change of 11%, against a bar of 3.5% and 22% for predicting no change", "least_change_taken_as_resolved": "13%"}, "mean bond length": {"bar": "missed, with an error in a change of 2.7% among films, against a bar of 2% and 22% for predicting no change", "least_change_taken_as_resolved": "4%"}, "mean coordination number": {"bar": "missed, with an error in a change of 13% (15% among films), against a bar of 10% and 69% for predicting no change", "least_change_taken_as_resolved": "17%"}}, "failed": {"Tauc gap, between like materials": "an error in a change of 29%, against a bar of 9% and 24% for predicting no change"}}, "atoms_in_the_cell": {"Ge": 29, "Se": 36, "Si": 35}, "density_g_per_cm3": 4.012, "youngs_modulus_gpa": 56.031, "mean_coordination": 3.26, "mean_bond_length_angstrom": 2.387, "formation_energy_ev_per_atom": -0.101, "static_dielectric_constant": 12.234, "refractive_index": 3.234, "tauc_gap_ev": 1.368, "bulk_modulus_gpa": 35.346, "shear_modulus_gpa": 22.67, "electronic_dielectric_constant": 9.695, "hse06_gap_between_levels_at_gamma_ev": 0.96, "failures": [], "structure_from_the_learned_potential": {"cubic_cell_side_angstrom": 13.478, "positions_angstrom": {"Ge": [[7.465, 1.115, 0.349], [4.742, 8.604, 4.078], [3.851, 4.944, 3.321], [2.211, 11.463, 0.069], [12.483, 9.024, 2.561], [10.09, 5.041, 10.194], [5.518, 6.629, 2.903], [9.725, 0.306, 9.127], [7.959, 1.722, 10.213], [2.482, 8.255, 4.839], [4.265, 3.335, 13.036], [7.562, 6.02, 4.031], [6.343, 9.404, 5.642], [7.444, 5.248, 0.145], [2.956, 9.317, 1.019], [6.263, 3.195, 0.953], [0.479, 2.119, 0.84], [3.021, 1.919, 1.084], [10.298, 8.241, 3.534], [1.403, 8.13, 2.627], [4.637, 2.702, 2.833], [12.13, 7.953, 0.373], [6.184, 7.291, 0.686], [7.029, 10.747, 12.804], [7.591, 7.158, 9.954], [5.823, 13.009, 12.837], [2.04, 5.774, 1.86], [3.08, 5.527, 13.046], [13.089, 5.66, 13.187]], "Se": [[11.141, 4.679, 4.489], [12.662, 13.281, 12.369], [7.466, 5.0, 11.183], [9.142, 1.64, 12.262], [9.352, 11.196, 12.607], [8.561, 10.56, 8.405], [13.253, 12.295, 8.878], [4.488, 7.337, 7.916], [10.985, 4.394, 13.026], [12.934, 9.489, 12.189], [9.919, 7.505, 9.865], [0.638, 0.781, 2.884], [12.515, 5.182, 7.833], [13.229, 8.814, 7.397], [5.528, 1.943, 6.924], [10.008, 7.871, 6.161], [9.051, 4.539, 7.712], [11.49, 2.037, 9.449], [11.097, 11.012, 6.197], [0.031, 4.534, 1.92], [10.46, 1.386, 2.722], [1.187, 7.004, 10.12], [5.367, 12.725, 8.945], [0.593, 3.411, 11.245], [4.269, 8.67, 11.064], [2.409, 11.467, 11.156], [2.046, 3.066, 5.175], [3.896, 4.313, 9.564], [0.815, 11.475, 4.829], [12.448, 1.266, 6.059], [1.677, 1.892, 8.13], [3.775, 13.066, 4.729], [8.938, 0.577, 6.781], [3.001, 10.805, 7.686], [7.281, 3.807, 4.784], [9.717, 7.925, 0.159]], "Si": [[5.814, 0.68, 10.711], [3.49, 4.648, 5.632], [7.007, 5.938, 7.726], [7.639, 11.176, 4.701], [1.48, 9.843, 6.26], [13.278, 11.376, 13.452], [8.678, 0.05, 2.116], [0.827, 13.054, 10.784], [12.338, 12.646, 5.249], [4.776, 10.124, 2.329], [4.105, 7.671, 13.105], [9.674, 5.728, 0.79], [9.77, 5.941, 3.131], [2.137, 5.071, 10.896], [12.095, 13.277, 3.044], [5.388, 1.232, 4.688], [6.366, 10.651, 9.081], [8.597, 9.951, 2.875], [6.886, 13.153, 3.639], [4.936, 9.592, 7.525], [6.81, 9.494, 1.371], [6.479, 9.245, 10.955], [2.69, 6.613, 6.548], [7.672, 7.409, 5.991], [3.827, 13.163, 0.765], [9.633, 11.464, 1.391], [4.071, 2.351, 10.863], [0.723, 6.801, 7.88], [13.071, 0.988, 8.201], [8.971, 11.853, 6.505], [1.857, 1.67, 10.385], [10.684, 5.622, 6.511], [11.928, 11.291, 1.842], [4.792, 12.407, 2.769], [5.716, 4.192, 6.437]]}}, "structure_relaxed_by_dft": {"cubic_cell_side_angstrom": 13.491, "positions_angstrom": {"Ge": [[7.429, 1.189, 0.355], [4.761, 8.568, 4.052], [3.941, 4.977, 3.304], [2.201, 11.52, 0.138], [12.51, 9.062, 2.57], [10.107, 5.048, 10.239], [5.585, 6.618, 2.829], [9.692, 0.386, 8.992], [7.937, 1.614, 10.237], [2.486, 8.249, 4.839], [4.327, 3.343, 13.187], [7.599, 5.986, 3.993], [6.364, 9.411, 5.621], [7.446, 5.185, 0.1], [2.955, 9.345, 1.006], [6.276, 3.256, 1.193], [0.362, 2.11, 0.843], [2.895, 1.91, 1.062], [10.313, 8.256, 3.484], [1.409, 8.166, 2.632], [3.955, 2.53, 3.271], [12.167, 7.982, 0.37], [6.217, 7.275, 0.593], [7.036, 10.75, 12.795], [7.622, 7.219, 9.902], [5.819, 13.027, 12.886], [2.057, 5.804, 1.942], [3.061, 5.522, 13.119], [13.172, 5.716, 13.234]], "Se": [[11.203, 4.743, 4.463], [12.626, 13.287, 12.35], [7.545, 5.062, 11.11], [9.144, 1.65, 12.235], [9.361, 11.254, 12.555], [8.53, 10.637, 8.442], [13.338, 12.288, 8.882], [4.483, 7.315, 7.899], [11.05, 4.461, 13.0], [13.063, 9.487, 12.205], [9.964, 7.532, 9.842], [0.627, 0.743, 2.886], [12.536, 5.183, 7.816], [13.234, 8.777, 7.334], [5.537, 1.955, 6.99], [10.005, 7.918, 6.125], [9.086, 4.553, 7.695], [11.501, 2.017, 9.449], [11.144, 11.063, 6.361], [0.048, 4.553, 1.986], [10.473, 1.371, 2.683], [1.195, 7.03, 10.116], [5.281, 12.739, 8.956], [0.526, 3.467, 11.219], [4.225, 8.732, 11.079], [2.422, 11.564, 11.228], [2.269, 2.884, 5.103], [3.942, 4.357, 9.683], [0.8, 11.466, 4.809], [12.443, 1.261, 6.066], [1.695, 1.898, 8.144], [3.914, 12.866, 4.889], [8.86, 0.588, 6.658], [2.957, 10.755, 7.764], [7.288, 3.762, 4.774], [9.74, 7.96, 0.077]], "Si": [[5.729, 0.668, 10.731], [3.591, 4.676, 5.624], [7.097, 5.933, 7.702], [7.688, 11.164, 4.658], [1.484, 9.853, 6.258], [13.29, 11.399, 13.452], [8.684, 0.052, 2.058], [0.821, 13.114, 10.805], [12.347, 12.64, 5.274], [4.819, 10.116, 2.315], [4.087, 7.682, 13.114], [9.678, 5.776, 0.725], [9.802, 5.963, 3.068], [2.126, 5.099, 10.95], [12.084, 13.26, 3.069], [5.405, 1.159, 4.754], [6.314, 10.684, 9.059], [8.636, 9.948, 2.826], [6.932, 13.163, 3.629], [4.904, 9.588, 7.504], [6.845, 9.461, 1.33], [6.43, 9.268, 10.922], [2.68, 6.587, 6.546], [7.685, 7.402, 5.947], [3.827, 13.186, 0.833], [9.651, 11.486, 1.335], [4.046, 2.376, 10.976], [0.73, 6.79, 7.88], [13.103, 0.966, 8.193], [8.985, 11.858, 6.481], [1.828, 1.728, 10.413], [10.715, 5.672, 6.476], [11.935, 11.302, 1.829], [4.838, 12.385, 2.811], [5.783, 4.189, 6.458]]}}, "run_times": ["melt and quench on a learned NEP in LAMMPS, and an anneal on PET-MAD-S 1.6, 6 runs (100 atoms): 1,094 to 1,544 s each on 4 vCPUs (AMD EPYC, Intel Xeon).", "r²SCAN+rVV10 relaxation in VASP, 6 runs (100 atoms): 377 to 606 s each on 16 vCPUs (AMD EPYC, Intel Xeon).", "r²SCAN response to a field in VASP, 4 runs (100 atoms): 836 to 1,603 s each on 16 vCPUs (AMD EPYC, Intel Xeon).", "r²SCAN+rVV10 force constants in VASP, 4 runs (100 atoms): 348 to 495 s each on 16 vCPUs (AMD EPYC).", "r²SCAN+rVV10 elastic constants in VASP, 6 runs (100 atoms): 544 to 857 s each on 16 vCPUs (AMD EPYC, Intel Xeon).", "HSE06 levels in VASP, 4 runs (100 atoms): 97 to 169 s each on 16 vCPUs (AMD EPYC, Intel Xeon).", "r²SCAN optical spectrum in VASP, 4 runs (100 atoms): 295 to 584 s each on 16 vCPUs (AMD EPYC, Intel Xeon)."]}